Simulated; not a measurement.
{"pair": "Fe–Rb", "atomic_numbers": [26, 37], "series": ["Short-range repulsion between Fe and another atom", "Short-range repulsion between Rb and another atom"], "about": "The energy of two neutral atoms as they're pushed together, over that of the separate atoms in the same method. It sets how an ion scatters and slows in plasma etching, sputtering and implantation. Each value is that of the lowest electronic state found with the nuclei at rest. A real collision can be too fast to stay in that state, and can eject electrons, and in a solid the neighbours change the last few eV.", "method": "All-electron calculations in PySCF, spin-unrestricted, with scalar relativity (spin-free X2C), Gaussian nuclei, density fitting and no spin–orbit coupling. The basis is Dyall's uncontracted all-electron triple-zeta one, to which we added even-tempered diffuse functions, and d and f functions in its gaps. It has no counterpoise correction. Of the functionals, r²SCAN is the main one, and only ωB97M-V has a term for dispersion.", "search": "At each distance r²SCAN searched the spins and the numbers of filled σ, π, δ and φ orbitals, in the like double-zeta basis, with real orbitals and the symmetry C2v. It moved one electron at a time, tried the neighbouring distances' configurations and orbitals, and tried opposite spins on the two atoms. The other methods ranked up to twelve of its configurations within 2 eV of its lowest, in that basis. Its own lowest few and each of theirs were then run in the triple-zeta basis, where each method gives its lowest. They all start from r²SCAN's orbitals, so they can miss a state that it puts higher or lacks, as where Hartree–Fock would part the two spins further, or slide into another of the same symmetry. No solution's stability was tested, so one may be a saddle point, and too high. For each free atom, up to eight within 2 eV were run in every method. A d-block atom was also run from every high-spin filling of its s and d orbitals, and of their hybrids. Under about 100 eV, Hartree–Fock then made a like search of its own for the pair, and gives the lower of its two results. MP2 and CCSD(T) weren't run on that search's states.", "correlated_methods": "CCSD(T) is unrestricted MP2 in the triple-zeta basis, plus the difference between CCSD(T) and MP2 in the double-zeta one, without its highest empty orbitals. For the pair it's the lowest over the configurations that are lowest in r²SCAN, ωB97M-V or MP2. A run with an amplitude over 0.6 has broken down, and isn't counted, for the pair or for an atom. CCSD(T) also needs the same Hartree–Fock determinant in both bases. So under 100 eV it isn't given where a jump in the difference between their MP2 correlation energies suggests otherwise, as at about 0.2% of points. MP2 and CCSD(T) correlate the outer 35 of the 63 electrons, and are given only at distances where a gap still lies between those and the rest. In MP2 tests of four heavy pairs that freeze shallow shells, that raised the repulsion by up to 4% at 20 to 110 eV, and by up to 16% at a few eV.", "formulas": "ZBL, Kr–C and Molière aren't calculations of this pair. They're the general screened Coulomb formulas that simulators of sputtering and implantation use, with the last two on Firsov's screening length, as in SDTrimSP's manual (Mutzke et al., report IPP 2019-02).", "numerical_checks": "A sample of 89 pairs was searched again, about twice as widely. Atoms with open d shells are the hardest to search, and there is one such atom in 39 of those pairs, and two in 14. Of the sample's 1845 distances, the second search was over 0.05 eV lower at 5 (at worst by 0.08 eV, for Mg–La at 2.2 Å, or 4% of its energy of 2.11 eV), and the first at 4 (at worst by 0.12 eV, for Br–Zr at 2 Å, or 7.1% of its energy of -1.67 eV). At 24 test geometries of 12 pairs, a much finer grid, exact integrals on the same density, and dropping fewer nearly dependent functions each moved r²SCAN's repulsion by at most 0.004 eV, and at most 0.7%.", "lab_check": "This sort of pair hasn't been checked against measurements, which we have only for pairs of noble gases. Pairs of noble gases missed our check against 26 curves of 14 pairs, which were fitted to the scattering of fast beams between 1954 and 1974, and mostly come from one review (Leonas, Sov. Phys. Usp. 15, 266 (1973)). At the middles of those curves, from 0.4 to 78 eV, r²SCAN's closest approach is off by a mean 5.4% (the mark was 5%, the signed mean is +3.7% and the worst 13%), CCSD(T)'s by 5.4% and the ZBL formula's by 9.7%. In its changes between pairs, of a mean 0.61 Å, r²SCAN is off by 21% (the mark was a third), with the right sign in 219 of the 222 over 0.1 Å.", "doubts": ["Some of these results are doubtful; see the notes after them."], "free_atoms_in_r²SCAN": {"Fe": {"spin": 4, "highest_filled_level_eV": -4.53}, "Rb": {"spin": 1, "highest_filled_level_eV": -2.49}}, "energies_eV": [{"distance_Å": 0.25, "r²SCAN": 9895.2, "LDA": 9872.7, "PBE0": 9889.8, "ωB97M-V": 9895.2, "Hartree–Fock": 9904.1, "ZBL": 10068.6, "Kr–C": 9950.7, "Molière": 9949.6}, {"distance_Å": 0.3, "r²SCAN": 6555.2, "LDA": 6536.5, "PBE0": 6551.2, "ωB97M-V": 6555.8, "Hartree–Fock": 6564.7, "ZBL": 6529.5, "Kr–C": 6501.3, "Molière": 6728.9}, {"distance_Å": 0.35, "r²SCAN": 4367.6, "LDA": 4353.2, "PBE0": 4364.5, "ωB97M-V": 4368.2, "Hartree–Fock": 4374.0, "MP2": 4370.5, "CCSD(T)": 4370.7, "ZBL": 4419.8, "Kr–C": 4423.1, "Molière": 4762.7}, {"distance_Å": 0.4, "r²SCAN": 2996.1, "LDA": 2985.4, "PBE0": 2994.2, "ωB97M-V": 2997.5, "Hartree–Fock": 3000.4, "MP2": 2997.6, "CCSD(T)": 2998.3, "ZBL": 3093.6, "Kr–C": 3103.7, "Molière": 3480.9}, {"distance_Å": 0.45, "r²SCAN": 2139.7, "LDA": 2130.8, "PBE0": 2138.6, "ωB97M-V": 2141.3, "Hartree–Fock": 2144.8, "MP2": 2141.1, "CCSD(T)": 2142.0, "ZBL": 2224.4, "Kr–C": 2232.5, "Molière": 2603.6}, {"distance_Å": 0.5, "r²SCAN": 1572.3, "LDA": 1563.2, "PBE0": 1571.8, "ωB97M-V": 1573.8, "Hartree–Fock": 1581.7, "MP2": 1572.0, "CCSD(T)": 1574.5, "ZBL": 1635.1, "Kr–C": 1639.1, "Molière": 1981.0}, {"distance_Å": 0.6, "r²SCAN": 883.9, "LDA": 876.7, "PBE0": 883.4, "ωB97M-V": 885.0, "Hartree–Fock": 891.1, "MP2": 883.6, "CCSD(T)": 885.4, "ZBL": 930.4, "Kr–C": 928.6, "Molière": 1189.1}, {"distance_Å": 0.7, "r²SCAN": 519.5, "LDA": 514.3, "PBE0": 519.5, "ωB97M-V": 520.6, "Hartree–Fock": 526.0, "MP2": 519.2, "CCSD(T)": 520.9, "ZBL": 557.8, "Kr–C": 554.0, "Molière": 737.7}, {"distance_Å": 0.8, "r²SCAN": 302.9, "LDA": 298.3, "PBE0": 303.3, "ωB97M-V": 304.4, "Hartree–Fock": 311.0, "MP2": 301.8, "CCSD(T)": 304.2, "ZBL": 347.7, "Kr–C": 343.7, "Molière": 468.1}, {"distance_Å": 0.9, "r²SCAN": 179.1, "LDA": 175.0, "PBE0": 179.6, "ωB97M-V": 180.5, "Hartree–Fock": 187.5, "MP2": 177.8, "CCSD(T)": 180.4, "ZBL": 223.3, "Kr–C": 219.6, "Molière": 302.0}, {"distance_Å": 1.0, "r²SCAN": 110.8, "LDA": 107.1, "PBE0": 111.4, "ωB97M-V": 112.1, "Hartree–Fock": 119.5, "MP2": 109.1, "CCSD(T)": 112.1, "ZBL": 147.0, "Kr–C": 143.4, "Molière": 197.3}, {"distance_Å": 1.1, "r²SCAN": 69.79, "LDA": 66.42, "PBE0": 70.36, "ωB97M-V": 70.91, "Hartree–Fock": 77.9, "MP2": 67.72, "CCSD(T)": 71.05, "ZBL": 98.78, "Kr–C": 95.35, "Molière": 130.2}, {"distance_Å": 1.2, "r²SCAN": 44.48, "LDA": 41.52, "PBE0": 45.01, "ωB97M-V": 45.47, "Hartree–Fock": 52.83, "MP2": 42.37, "CCSD(T)": 45.69, "ZBL": 67.63, "Kr–C": 64.23, "Molière": 86.64}, {"distance_Å": 1.3, "r²SCAN": 28.51, "LDA": 25.73, "PBE0": 29.11, "ωB97M-V": 29.5, "Hartree–Fock": 37.07, "MP2": 26.1, "CCSD(T)": 29.73, "ZBL": 47.08, "Kr–C": 43.73, "Molière": 58.06}, {"distance_Å": 1.4, "r²SCAN": 18.33, "LDA": 15.71, "PBE0": 18.99, "ωB97M-V": 19.3, "Hartree–Fock": 26.19, "MP2": 16.54, "CCSD(T)": 19.63, "ZBL": 33.28, "Kr–C": 30.02, "Molière": 39.14}, {"distance_Å": 1.5, "r²SCAN": 11.85, "LDA": 9.395, "PBE0": 12.54, "ωB97M-V": 12.8, "Hartree–Fock": 18.91, "MP2": 11.19, "CCSD(T)": 13.21, "ZBL": 23.86, "Kr–C": 20.75, "Molière": 26.52}, {"distance_Å": 1.6, "r²SCAN": 7.792, "LDA": 5.495, "PBE0": 8.498, "ωB97M-V": 8.691, "Hartree–Fock": 13.9, "MP2": 7.061, "CCSD(T)": 9.052, "ZBL": 17.33, "Kr–C": 14.42, "Molière": 18.05}, {"distance_Å": 1.8, "r²SCAN": 3.533, "LDA": 1.813, "PBE0": 3.901, "ωB97M-V": 4.115, "Hartree–Fock": 8.117, "MP2": 3.086, "CCSD(T)": 4.294, "ZBL": 9.458, "Kr–C": 7.061, "Molière": 8.458}, {"distance_Å": 2.0, "r²SCAN": 1.436, "LDA": 0.112, "PBE0": 1.789, "ωB97M-V": 1.926, "Hartree–Fock": 5.418, "MP2": 1.323, "CCSD(T)": 2.09, "ZBL": 5.369, "Kr–C": 3.506, "Molière": 4.012}, {"distance_Å": 2.2, "r²SCAN": 0.389, "LDA": -0.595, "PBE0": 0.731, "ωB97M-V": 0.828, "Hartree–Fock": 3.658, "MP2": 0.588, "CCSD(T)": 1.018, "ZBL": 3.146, "Kr–C": 1.76, "Molière": 1.922}, {"distance_Å": 2.4, "r²SCAN": -0.203, "LDA": -0.985, "PBE0": 0.144, "ωB97M-V": 0.223, "Hartree–Fock": 2.455, "MP2": 0.007, "CCSD(T)": 0.432, "ZBL": 1.89, "Kr–C": 0.891, "Molière": 0.929}, {"distance_Å": 2.6, "r²SCAN": -0.543, "LDA": -1.204, "PBE0": -0.191, "ωB97M-V": -0.126, "Hartree–Fock": 1.684, "MP2": -0.326, "CCSD(T)": 0.097, "ZBL": 1.158, "Kr–C": 0.454, "Molière": 0.452}], "closest_approach": {"about": "The turning point of a head-on collision with that energy in the centre-of-mass frame, by interpolating each method's energies.", "values": [{"energy_eV": 1, "distance_Å": {"r²SCAN": 2.069, "LDA": 1.876, "PBE0": 2.137, "ωB97M-V": 2.16, "MP2": 2.075, "CCSD(T)": 2.205, "ZBL": 2.661, "Kr–C": 2.366, "Molière": 2.38}, "formulas'_errors_in_%_of_r²SCAN's_distance": {"ZBL": 28.6, "Kr–C": 14.4, "Molière": 15.0}, "of_the_methods_but_Hartree–Fock": {"spread_in_%_of_r²SCAN's_distance": 15.9, "against_ZBL": "all stop the atoms closer together"}}, {"energy_eV": 3, "distance_Å": {"r²SCAN": 1.839, "LDA": 1.715, "PBE0": 1.868, "ωB97M-V": 1.884, "Hartree–Fock": 2.299, "MP2": 1.807, "CCSD(T)": 1.899, "ZBL": 2.218, "Kr–C": 2.045, "Molière": 2.079}, "formulas'_errors_in_%_of_r²SCAN's_distance": {"ZBL": 20.6, "Kr–C": 11.2, "Molière": 13.0}, "of_the_methods_but_Hartree–Fock": {"spread_in_%_of_r²SCAN's_distance": 10.0, "against_ZBL": "all stop the atoms closer together"}}, {"energy_eV": 10, "distance_Å": {"r²SCAN": 1.54, "LDA": 1.488, "PBE0": 1.558, "ωB97M-V": 1.563, "Hartree–Fock": 1.717, "MP2": 1.525, "CCSD(T)": 1.574, "ZBL": 1.781, "Kr–C": 1.702, "Molière": 1.756}, "formulas'_errors_in_%_of_r²SCAN's_distance": {"ZBL": 15.6, "Kr–C": 10.5, "Molière": 14.0}, "of_the_methods_but_Hartree–Fock": {"spread_in_%_of_r²SCAN's_distance": 5.6, "against_ZBL": "all stop the atoms closer together"}}, {"energy_eV": 30, "distance_Å": {"r²SCAN": 1.289, "LDA": 1.268, "PBE0": 1.293, "ωB97M-V": 1.296, "Hartree–Fock": 1.36, "MP2": 1.271, "CCSD(T)": 1.298, "ZBL": 1.431, "Kr–C": 1.4, "Molière": 1.468}, "formulas'_errors_in_%_of_r²SCAN's_distance": {"ZBL": 11.0, "Kr–C": 8.7, "Molière": 13.9}, "of_the_methods_but_Hartree–Fock": {"spread_in_%_of_r²SCAN's_distance": 2.3, "against_ZBL": "all stop the atoms closer together"}}, {"energy_eV": 100, "distance_Å": {"r²SCAN": 1.022, "LDA": 1.014, "PBE0": 1.023, "ωB97M-V": 1.025, "Hartree–Fock": 1.041, "MP2": 1.018, "CCSD(T)": 1.025, "ZBL": 1.097, "Kr–C": 1.088, "Molière": 1.165}, "formulas'_errors_in_%_of_r²SCAN's_distance": {"ZBL": 7.3, "Kr–C": 6.5, "Molière": 14.0}, "of_the_methods_but_Hartree–Fock": {"spread_in_%_of_r²SCAN's_distance": 1.0, "against_ZBL": "all stop the atoms closer together"}}, {"energy_eV": 300, "distance_Å": {"r²SCAN": 0.802, "LDA": 0.799, "PBE0": 0.802, "ωB97M-V": 0.803, "Hartree–Fock": 0.807, "MP2": 0.801, "CCSD(T)": 0.803, "ZBL": 0.833, "Kr–C": 0.83, "Molière": 0.902}, "formulas'_errors_in_%_of_r²SCAN's_distance": {"ZBL": 3.8, "Kr–C": 3.5, "Molière": 12.4}, "of_the_methods_but_Hartree–Fock": {"spread_in_%_of_r²SCAN's_distance": 0.5, "against_ZBL": "all stop the atoms closer together"}}, {"energy_eV": 1000, "distance_Å": {"r²SCAN": 0.578, "LDA": 0.576, "PBE0": 0.578, "ωB97M-V": 0.578, "Hartree–Fock": 0.579, "MP2": 0.578, "CCSD(T)": 0.578, "ZBL": 0.587, "Kr–C": 0.586, "Molière": 0.636}, "formulas'_errors_in_%_of_r²SCAN's_distance": {"ZBL": 1.5, "Kr–C": 1.5, "Molière": 10.0}, "of_the_methods_but_Hartree–Fock": {"spread_in_%_of_r²SCAN's_distance": 0.3, "against_ZBL": "all stop the atoms closer together"}}, {"energy_eV": 3000, "distance_Å": {"r²SCAN": 0.3998, "LDA": 0.3993, "PBE0": 0.3997, "ωB97M-V": 0.3999, "Hartree–Fock": 0.4, "MP2": 0.3999, "CCSD(T)": 0.3999, "ZBL": 0.4045, "Kr–C": 0.405, "Molière": 0.4252}, "formulas'_errors_in_%_of_r²SCAN's_distance": {"ZBL": 1.2, "Kr–C": 1.3, "Molière": 6.3}, "of_the_methods_but_Hartree–Fock": {"spread_in_%_of_r²SCAN's_distance": 0.2, "against_ZBL": "all stop the atoms closer together"}}]}, "momentum_transfer_cross_section": {"about": "The classical scattering integral of 1 − cos θ over the impact area, at that energy in the centre-of-mass frame, by our own quadrature. A calculated curve counts only where it's positive, so the pair's attraction is left out. The nuclear stopping is the energy that the moving atom loses to one at rest, integrated over the impact area, and so is that area times half its loss in a head-on collision. It's for the elements' mean masses, and leaves out electronic stopping.", "values": [{"energy_eV": 100, "area_Å²": {"r²SCAN": 3.79, "LDA": 3.73, "PBE0": 3.79, "ωB97M-V": 3.81, "MP2": 3.73, "CCSD(T)": 3.81, "ZBL": 4.44, "Kr–C": 4.35, "Molière": 4.92}, "formulas'_errors_in_%_of_r²SCAN's_area": {"ZBL": 17.3, "Kr–C": 15.0, "Molière": 29.8}, "nuclear_stopping": {"Fe on Rb": {"energy_in_the_laboratory_eV": 165, "eV_Å²": {"r²SCAN": 299.0, "ZBL": 351.0}}, "Rb on Fe": {"energy_in_the_laboratory_eV": 253, "eV_Å²": {"r²SCAN": 458.0, "ZBL": 537.0}}}}, {"energy_eV": 300, "area_Å²": {"r²SCAN": 2.38, "LDA": 2.36, "PBE0": 2.38, "ωB97M-V": 2.38, "MP2": 2.37, "CCSD(T)": 2.38, "ZBL": 2.63, "Kr–C": 2.62, "Molière": 3.06}, "formulas'_errors_in_%_of_r²SCAN's_area": {"ZBL": 10.9, "Kr–C": 10.1, "Molière": 28.7}, "nuclear_stopping": {"Fe on Rb": {"energy_in_the_laboratory_eV": 496, "eV_Å²": {"r²SCAN": 563.0, "ZBL": 625.0}}, "Rb on Fe": {"energy_in_the_laboratory_eV": 759, "eV_Å²": {"r²SCAN": 862.0, "ZBL": 956.0}}}}, {"energy_eV": 1000, "area_Å²": {"r²SCAN": 1.31, "LDA": 1.31, "PBE0": 1.31, "ωB97M-V": 1.31, "MP2": 1.31, "CCSD(T)": 1.31, "ZBL": 1.36, "Kr–C": 1.36, "Molière": 1.61}, "formulas'_errors_in_%_of_r²SCAN's_area": {"ZBL": 3.8, "Kr–C": 3.6, "Molière": 22.9}, "nuclear_stopping": {"Fe on Rb": {"energy_in_the_laboratory_eV": 1653, "eV_Å²": {"r²SCAN": 1040.0, "ZBL": 1080.0}}, "Rb on Fe": {"energy_in_the_laboratory_eV": 2530, "eV_Å²": {"r²SCAN": 1590.0, "ZBL": 1650.0}}}}, {"energy_eV": 3000, "area_Å²": {"r²SCAN": 0.663, "LDA": 0.661, "PBE0": 0.663, "ωB97M-V": 0.664, "MP2": 0.664, "CCSD(T)": 0.664, "ZBL": 0.679, "Kr–C": 0.681, "Molière": 0.779}, "formulas'_errors_in_%_of_r²SCAN's_area": {"ZBL": 2.4, "Kr–C": 2.6, "Molière": 17.4}, "nuclear_stopping": {"Fe on Rb": {"energy_in_the_laboratory_eV": 4960, "eV_Å²": {"r²SCAN": 1570.0, "ZBL": 1610.0}}, "Rb on Fe": {"energy_in_the_laboratory_eV": 7591, "eV_Å²": {"r²SCAN": 2410.0, "ZBL": 2460.0}}}}]}, "electronic_states": {"about": "In r²SCAN. The screening is the energy as a share of the bare nuclei's repulsion. The spin is the excess of electrons with one spin over those with the other, or 2S. Where S² is well over S(S + 1), the determinant mixes several spin states, and its spin needn't be the true ground state's. Other methods' spins are given where their lowest configuration's differs. A dipole is positive if the second atom's end is. The next configuration's energy is over the lowest's, and is given only where one that was run lies within 1 eV. It has to differ in its numbers of σ, π, δ or φ electrons, or of doubly filled orbitals.", "values": [{"distance_Å": 0.25, "screening": 0.179, "electrons": "26 σ, 25 π, 12 δ", "spin": 1, "S²": 0.76, "highest_filled_level_eV": -2.82, "dipole_D": 3.05, "starts_tried": 8}, {"distance_Å": 0.3, "screening": 0.142, "electrons": "26 σ, 25 π, 12 δ", "spin": 1, "S²": 0.76, "highest_filled_level_eV": -3.68, "dipole_D": 3.01, "starts_tried": 12}, {"distance_Å": 0.35, "screening": 0.11, "electrons": "28 σ, 24 π, 11 δ", "spin": 1, "S²": 0.75, "highest_filled_level_eV": -4.57, "dipole_D": 1.74, "spin_in_other_methods": {"Hartree–Fock": 5}, "next_configuration_eV": 0.47, "starts_tried": 20}, {"distance_Å": 0.4, "screening": 0.0865, "electrons": "27 σ, 26 π, 10 δ", "spin": 5, "S²": 8.75, "highest_filled_level_eV": -4.65, "dipole_D": 3.49, "next_configuration_eV": 0.7, "starts_tried": 21}, {"distance_Å": 0.45, "screening": 0.0695, "electrons": "27 σ, 26 π, 10 δ", "spin": 5, "S²": 8.75, "highest_filled_level_eV": -4.78, "dipole_D": 2.89, "starts_tried": 22}, {"distance_Å": 0.5, "screening": 0.0568, "electrons": "27 σ, 28 π, 8 δ", "spin": 1, "S²": 0.76, "highest_filled_level_eV": -3.95, "dipole_D": 1.18, "next_configuration_eV": 0.65, "starts_tried": 15}, {"distance_Å": 0.6, "screening": 0.0383, "electrons": "27 σ, 28 π, 8 δ", "spin": 1, "S²": 0.75, "highest_filled_level_eV": -2.57, "dipole_D": -2.48, "starts_tried": 9}, {"distance_Å": 0.7, "screening": 0.0263, "electrons": "27 σ, 28 π, 8 δ", "spin": 1, "S²": 0.75, "highest_filled_level_eV": -2.37, "dipole_D": -3.32, "starts_tried": 8}, {"distance_Å": 0.8, "screening": 0.0175, "electrons": "27 σ, 28 π, 8 δ", "spin": 1, "S²": 0.76, "highest_filled_level_eV": -3.39, "dipole_D": 2.04, "starts_tried": 7}, {"distance_Å": 0.9, "screening": 0.0116, "electrons": "27 σ, 28 π, 8 δ", "spin": 1, "S²": 0.75, "highest_filled_level_eV": -4.8, "dipole_D": 0.46, "starts_tried": 7}, {"distance_Å": 1.0, "screening": 0.008, "electrons": "28 σ, 27 π, 8 δ", "spin": 1, "S²": 0.75, "highest_filled_level_eV": -5.33, "dipole_D": -0.22, "next_configuration_eV": 0.37, "starts_tried": 8}, {"distance_Å": 1.1, "screening": 0.00554, "electrons": "28 σ, 27 π, 8 δ", "spin": 1, "S²": 0.75, "highest_filled_level_eV": -4.67, "dipole_D": -0.58, "next_configuration_eV": 0.11, "starts_tried": 13}, {"distance_Å": 1.2, "screening": 0.00385, "electrons": "28 σ, 28 π, 7 δ", "spin": 1, "S²": 0.75, "highest_filled_level_eV": -4.53, "dipole_D": -0.76, "next_configuration_eV": 0.44, "starts_tried": 13}, {"distance_Å": 1.3, "screening": 0.00268, "electrons": "28 σ, 28 π, 7 δ", "spin": 1, "S²": 0.76, "highest_filled_level_eV": -4.05, "dipole_D": -0.45, "spin_in_other_methods": {"Hartree–Fock": 3}, "next_configuration_eV": 0.77, "starts_tried": 15}, {"distance_Å": 1.4, "screening": 0.00185, "electrons": "28 σ, 28 π, 7 δ", "spin": 1, "S²": 0.76, "highest_filled_level_eV": -3.67, "dipole_D": 0.05, "spin_in_other_methods": {"Hartree–Fock": 3}, "next_configuration_eV": 0.95, "starts_tried": 15}, {"distance_Å": 1.5, "screening": 0.00128, "electrons": "28 σ, 28 π, 7 δ", "spin": 1, "S²": 0.77, "highest_filled_level_eV": -3.24, "dipole_D": 0.71, "spin_in_other_methods": {"Hartree–Fock": 3}, "next_configuration_eV": 0.92, "starts_tried": 15}, {"distance_Å": 1.6, "screening": 0.0009, "electrons": "28 σ, 28 π, 7 δ", "spin": 1, "S²": 0.82, "highest_filled_level_eV": -2.92, "dipole_D": 1.53, "spin_in_other_methods": {"Hartree–Fock": 3}, "next_configuration_eV": 0.49, "starts_tried": 16}, {"distance_Å": 1.8, "screening": 0.000459, "electrons": "29 σ, 28 π, 6 δ", "spin": 3, "S²": 3.84, "highest_filled_level_eV": -3.38, "dipole_D": 5.29, "next_configuration_eV": 0.09, "starts_tried": 21}, {"distance_Å": 2.0, "screening": 0.000207, "electrons": "29 σ, 28 π, 6 δ", "spin": 3, "S²": 3.88, "highest_filled_level_eV": -3.41, "dipole_D": 5.77, "spin_in_other_methods": {"MP2": 1}, "next_configuration_eV": 0.21, "starts_tried": 20}, {"distance_Å": 2.2, "screening": 6.18e-05, "electrons": "29 σ, 28 π, 6 δ", "spin": 3, "S²": 3.89, "highest_filled_level_eV": -3.29, "dipole_D": 6.06, "spin_in_other_methods": {"Hartree–Fock": 5}, "next_configuration_eV": 0.18, "starts_tried": 19}, {"distance_Å": 2.4, "screening": -3.52e-05, "electrons": "29 σ, 28 π, 6 δ", "spin": 3, "S²": 3.92, "highest_filled_level_eV": -2.84, "dipole_D": 6.3, "spin_in_other_methods": {"Hartree–Fock": 5}, "next_configuration_eV": 0.12, "starts_tried": 18}, {"distance_Å": 2.6, "screening": -0.000102, "electrons": "29 σ, 28 π, 6 δ", "spin": 3, "S²": 3.97, "highest_filled_level_eV": -2.47, "dipole_D": 6.59, "spin_in_other_methods": {"Hartree–Fock": 5}, "next_configuration_eV": 0.07, "starts_tried": 19}]}, "convergence_with_the_basis": [{"distance_Å": 0.4, "r²SCAN_eV": {"double_zeta": 3032.2, "triple_zeta": 2996.1, "quadruple_zeta": 2994.0}, "triple_over_quadruple_in_%": 0.1}, {"distance_Å": 0.8, "r²SCAN_eV": {"double_zeta": 305.7, "triple_zeta": 302.9, "quadruple_zeta": 302.4}, "triple_over_quadruple_in_%": 0.2}, {"distance_Å": 1.3, "r²SCAN_eV": {"double_zeta": 28.89, "triple_zeta": 28.51, "quadruple_zeta": 28.4}, "triple_over_quadruple_in_%": 0.4}, {"distance_Å": 1.8, "r²SCAN_eV": {"double_zeta": 3.56, "triple_zeta": 3.533, "quadruple_zeta": 3.517}, "triple_over_quadruple_in_%": 0.5}], "against_VASP": {"about": "How close VASP's PAW files can come. These are other runs than those above: r²SCAN without spin and with Fermi smearing of 0.3 eV, for the pair and its atoms, so that both codes treat spin and occupations alike. The values are free energies. VASP had its PBE-made files, a cubic box of 11 Å and the stated cutoff. Its error is against PySCF with all electrons, and includes those of its frozen cores, its overlapping spheres, its cutoff and its box, and that of PySCF's basis. The box's reached 3.5% in tests with Cs, at 3 eV. VASP's error is given as a percentage only where the all-electron repulsion is over 3 eV. A null is a run that didn't converge or finish, as VASP's may not where its spheres overlap far.", "values": [{"distance_Å": 0.9, "all_electrons_eV": 176.4, "VASP_eV": {"Fe and Rb_pv at 400 eV": 167.1, "Fe_pv and Rb_sv at 400 eV": 229.9, "Fe_sv_GW and Rb_sv_GW at 900 eV": 197.8}, "error_in_%": {"Fe and Rb_pv at 400 eV": -5.3, "Fe_pv and Rb_sv at 400 eV": 30.3, "Fe_sv_GW and Rb_sv_GW at 900 eV": 12.1}}, {"distance_Å": 1.0, "all_electrons_eV": 107.8, "VASP_eV": {"Fe and Rb_pv at 400 eV": 114.3, "Fe_pv and Rb_sv at 400 eV": 148.0, "Fe_sv_GW and Rb_sv_GW at 900 eV": 129.5}, "error_in_%": {"Fe and Rb_pv at 400 eV": 6.0, "Fe_pv and Rb_sv at 400 eV": 37.3, "Fe_sv_GW and Rb_sv_GW at 900 eV": 20.2}}, {"distance_Å": 1.1, "all_electrons_eV": 66.74, "VASP_eV": {"Fe and Rb_pv at 400 eV": 77.28, "Fe_pv and Rb_sv at 400 eV": 96.45, "Fe_sv_GW and Rb_sv_GW at 900 eV": 80.8}, "error_in_%": {"Fe and Rb_pv at 400 eV": 15.8, "Fe_pv and Rb_sv at 400 eV": 44.5, "Fe_sv_GW and Rb_sv_GW at 900 eV": 21.1}}, {"distance_Å": 1.2, "all_electrons_eV": 41.68, "VASP_eV": {"Fe and Rb_pv at 400 eV": 51.53, "Fe_pv and Rb_sv at 400 eV": 61.61, "Fe_sv_GW and Rb_sv_GW at 900 eV": 48.38}, "error_in_%": {"Fe and Rb_pv at 400 eV": 23.6, "Fe_pv and Rb_sv at 400 eV": 47.8, "Fe_sv_GW and Rb_sv_GW at 900 eV": 16.1}}, {"distance_Å": 1.3, "all_electrons_eV": 25.88, "VASP_eV": {"Fe and Rb_pv at 400 eV": 33.8, "Fe_pv and Rb_sv at 400 eV": 37.79, "Fe_sv_GW and Rb_sv_GW at 900 eV": 28.05}, "error_in_%": {"Fe and Rb_pv at 400 eV": 30.6, "Fe_pv and Rb_sv at 400 eV": 46.0, "Fe_sv_GW and Rb_sv_GW at 900 eV": 8.4}}, {"distance_Å": 1.4, "all_electrons_eV": 15.79, "VASP_eV": {"Fe and Rb_pv at 400 eV": 21.71, "Fe_pv and Rb_sv at 400 eV": 22.22, "Fe_sv_GW and Rb_sv_GW at 900 eV": 16.0}, "error_in_%": {"Fe and Rb_pv at 400 eV": 37.5, "Fe_pv and Rb_sv at 400 eV": 40.7, "Fe_sv_GW and Rb_sv_GW at 900 eV": 1.3}}, {"distance_Å": 1.5, "all_electrons_eV": 9.355, "VASP_eV": {"Fe and Rb_pv at 400 eV": 13.57, "Fe_pv and Rb_sv at 400 eV": 12.61, "Fe_sv_GW and Rb_sv_GW at 900 eV": 9.11}, "error_in_%": {"Fe and Rb_pv at 400 eV": 45.1, "Fe_pv and Rb_sv at 400 eV": 34.8, "Fe_sv_GW and Rb_sv_GW at 900 eV": -2.6}}, {"distance_Å": 1.6, "all_electrons_eV": 5.321, "VASP_eV": {"Fe and Rb_pv at 400 eV": 8.181, "Fe_pv and Rb_sv at 400 eV": 6.947, "Fe_sv_GW and Rb_sv_GW at 900 eV": 5.147}, "error_in_%": {"Fe and Rb_pv at 400 eV": 53.8, "Fe_pv and Rb_sv at 400 eV": 30.6, "Fe_sv_GW and Rb_sv_GW at 900 eV": -3.3}}, {"distance_Å": 1.8, "all_electrons_eV": 1.363, "VASP_eV": {"Fe and Rb_pv at 400 eV": 2.603, "Fe_pv and Rb_sv at 400 eV": 1.88, "Fe_sv_GW and Rb_sv_GW at 900 eV": 1.39}}, {"distance_Å": 2.0, "all_electrons_eV": -0.002, "VASP_eV": {"Fe and Rb_pv at 400 eV": 0.594, "Fe_pv and Rb_sv at 400 eV": 0.236, "Fe_sv_GW and Rb_sv_GW at 900 eV": 0.06}}, {"distance_Å": 2.2, "all_electrons_eV": -0.512, "VASP_eV": {"Fe and Rb_pv at 400 eV": -0.185, "Fe_pv and Rb_sv at 400 eV": -0.379, "Fe_sv_GW and Rb_sv_GW at 900 eV": -0.452}}]}, "notes_on_the_results": {"doubts": ["At 1.5, 1.6 Å a coupled-cluster amplitude is over 0.25, so one determinant describes the pair poorly, and MP2 and CCSD(T) are less sure there.", "At 1.3, 1.4, 1.5, 1.6 Å MP2 is over 1.5 eV and over 10% from CCSD(T), so its second order isn't enough there."]}, "run_times": ["a free atom's levels in PySCF, in r²SCAN and then Hartree–Fock, to choose its frozen core, 2 runs (1 atoms): 5 to 9 s each on 16 vCPUs (AMD EPYC).", "all-electron runs of a free atom in PySCF: a search of its configurations in r²SCAN, and then LDA, PBE0, ωB97M-V, Hartree–Fock, MP2 and CCSD(T), 2 runs (1 atoms): 39 to 110 s each on 16 vCPUs (AMD EPYC, Intel Xeon).", "all-electron runs of the pair at each distance in PySCF: a search of its configurations in r²SCAN, and then LDA, PBE0, ωB97M-V, Hartree–Fock, MP2 and CCSD(T) (2 atoms): 7,098 s on 32 vCPUs (Intel Xeon).", "a search of the pair's configurations, in all-electron Hartree–Fock in PySCF (2 atoms): 3,221 s on 16 vCPUs (AMD EPYC).", "all-electron runs of a free atom in PySCF, from each high-spin filling of its s and d orbitals: r²SCAN, LDA, PBE0, ωB97M-V, Hartree–Fock, MP2 and CCSD(T) (1 atoms): 98 s on 16 vCPUs (AMD EPYC).", "all-electron r²SCAN single points without spin in PySCF, of the pair and its atoms (2 atoms): 202 s on 16 vCPUs (AMD EPYC)."]}